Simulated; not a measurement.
{"formula": "SiTe", "space_group": "Cmc2_1", "property": "Seebeck coefficient against doping and temperature", "of": {"carriers": "electrons"}, "method": {"name": "Boltzmann equation at a constant relaxation time, on HSE06's bands with spin–orbit coupling, as our own script fitted them to its levels and r²SCAN's", "program": "The DFT code and BoltzTraP2 26.3.1", "known_error": "In our tests on 16 doped crystals with gaps under 1 eV in r²SCAN, it missed 66 measured coefficients by 20 μV/K in the median, and nine in ten by under 70."}, "notes": ["BoltzTraP2 interpolated the bands from 620 k-points that symmetry leaves distinct, and misses further points near the edges by about 1 meV.", "Each mass is that of one parabolic band with as many electrons and the same conductivity or Seebeck coefficient. Those are of the electrons alone, and count the undoped crystal's own among them.", "The values without an axis are for grains of all orientations side by side.", "While one sign of carrier conducts, the coefficient depends on how the relaxation time changes with energy, and not on its length. The second set of values has scattering in proportion to the density of states, which in doped crystals missed measurements by more, nearly always falling short, and sometimes had the wrong sign.", "Doping only moves the Fermi level in the static crystal's bands, which is crude at 10²¹ per cm³. Phonon drag and polarons are left out, and whether the crystal can be so doped or so heated isn't calculated.", "The remaining notes are on the crystal's structure and ground state.", "Without spin–orbit coupling, a narrow gap in r²SCAN+rVV10 of a compound of Sb, Te, Hg or Tl can be too wide as well as too narrow."], "caution": "Some of these results are doubtful; see the notes after them.", "values": {"net_doping_per_cm3": [1e+18, 1e+19, 1e+20, 1e+21], "seebeck_coefficient_microvolt_per_K": {"300 K": [-418, -227, -74, -29], "600 K": [-506, -310, -131, -57], "900 K": [-484, -362, -178, -84]}, "seebeck_coefficient_with_scattering_by_density_of_states_microvolt_per_K": {"300 K": [-364, -178, -49, 13], "600 K": [-457, -262, -92, 19], "900 K": [-484, -310, -125, 11]}, "seebeck_coefficient_by_axis_microvolt_per_K": {"a": {"300 K": [-421, -229, -74, -22], "600 K": [-507, -311, -129, -50], "900 K": [-511, -360, -173, -84]}, "b": {"300 K": [-406, -214, -62, -23], "600 K": [-488, -291, -112, -47], "900 K": [-457, -339, -155, -74]}, "c": {"300 K": [-423, -231, -78, -32], "600 K": [-513, -317, -138, -60], "900 K": [-483, -371, -186, -87]}}, "conductivity_over_relaxation_time_1e18_per_ohm_m_s": {"300 K": [0.11, 1.1, 9.7, 58], "600 K": [0.1, 1.0, 9.2, 58], "900 K": [0.11, 0.91, 8.5, 57]}, "conductivity_over_relaxation_time_by_axis_1e18_per_ohm_m_s": {"a": {"300 K": [0.072, 0.71, 6.5, 33], "600 K": [0.066, 0.66, 6.1, 33], "900 K": [0.07, 0.6, 5.5, 33]}, "b": {"300 K": [0.081, 0.78, 5.9, 23], "600 K": [0.065, 0.64, 5.2, 23], "900 K": [0.065, 0.53, 4.5, 22]}, "c": {"300 K": [0.18, 1.8, 17, 120], "600 K": [0.17, 1.7, 16, 120], "900 K": [0.19, 1.6, 15, 110]}}, "undoped_seebeck_coefficient_microvolt_per_K": {"600 K": -372, "900 K": -252}, "undoped_seebeck_coefficient_with_scattering_by_density_of_states_microvolt_per_K": {"600 K": -727, "900 K": -508}, "undoped_seebeck_coefficient_by_axis_microvolt_per_K": {"a": {"600 K": -596, "900 K": -402}, "b": {"600 K": -344, "900 K": -216}, "c": {"600 K": -310, "900 K": -217}}, "undoped_conductivity_over_relaxation_time_1e18_per_ohm_m_s": {"600 K": 0.0015, "900 K": 0.051}, "undoped_conductivity_over_relaxation_time_by_axis_1e18_per_ohm_m_s": {"a": {"600 K": 0.00083, "900 K": 0.029}, "b": {"600 K": 0.00096, "900 K": 0.031}, "c": {"600 K": 0.0026, "900 K": 0.094}}, "undoped_carriers_of_each_sign_per_cm3": {"600 K": 1.1e+16, "900 K": 4.1e+17}, "fermi_level_above_the_conduction_band_bottom_eV": {"300 K": [-0.06, 0.01, 0.13, 0.5], "600 K": [-0.18, -0.06, 0.11, 0.48], "900 K": [-0.31, -0.14, 0.08, 0.45]}, "conductivity_mass_in_electron_masses": {"300 K": [0.25, 0.26, 0.29, 0.48], "600 K": [0.28, 0.28, 0.31, 0.49], "900 K": [0.31, 0.31, 0.33, 0.5]}, "seebeck_mass_in_electron_masses": {"300 K": [0.56, 0.56, 0.55, 0.96], "600 K": [0.55, 0.55, 0.54, 0.96], "900 K": [0.56, 0.56, 0.57, 0.99]}, "highest_power_factor_over_relaxation_time_1e10_W_per_m_K2_s": {"300 K": 6.7, "600 K": 19, "900 K": 40}, "doping_at_that_power_factor_per_cm3": {"300 K": 3e+19, "600 K": 1e+21, "900 K": 1e+21}, "seebeck_coefficient_at_that_power_factor_microvolt_per_K": {"300 K": -142, "600 K": -57, "900 K": -84}, "with_a_coefficient_of_at_least_100_microvolt_per_K": {"highest_power_factor_over_relaxation_time_1e10_W_per_m_K2_s": {"600 K": 16, "900 K": 28}, "doping_at_that_power_factor_per_cm3": {"600 K": 7e+19, "900 K": 4e+20}, "seebeck_coefficient_at_that_power_factor_microvolt_per_K": {"600 K": -152, "900 K": -100}}, "gap_of_these_bands_eV": 0.91}, "structure": {"cell": {"a": 3.839, "b": 14.692, "c": 4.066}, "sites": [["Si", "4a", 0, 0.0414, 0], ["Te", "4a", 0, 0.3496, 0.3936]], "relaxed_in": "r²SCAN+rVV10", "starting_structure": "a calculated one from the Alexandria database"}, "ground_state": {"method": "r²SCAN+rVV10", "program": "dft", "energy_above_hull_meV_per_atom": 58, "magnetic_order": "none"}, "notes_on_the_results": {"notes": ["The bands are r²SCAN's, corrected by a fit to HSE06's own levels at 70 k-points. Near the edges the fit misses a point that is left out of it by about 4 meV, on average.", "The bands have a gap of 0.91 eV, against a gap of 0.61 eV in r²SCAN with spin–orbit coupling.", "Within 0.3 eV of their bottom, the conduction bands have minima at the zone-boundary point k = (0.5, 0.5, 0) (2 valleys). Here k is in the reciprocal axes of the conventional cell. Valleys with a barrier of under 15 meV between them count as one.", "The undoped crystal's own electrons and holes change the coefficient by 10 μV/K or more up to 10¹⁸ per cm³ at 900 K, and the second set's often at heavier doping and lower temperature too. Those values hang on the gap, and on giving electrons and holes the same relaxation time.", "The undoped values hang on the gap, and the coefficient above all on the assumption that electrons and holes have the same relaxation time. At 600 K they hold only for a perfect crystal, since a real one's defects can outnumber so few carriers. At 300 K the gap is too wide for the sums to give them.", "The highest power factor is sought among the dopings of 10¹⁷ to 10²¹ per cm³ that give the coefficient the carriers' own sign, and leave the Fermi level within 0.5 eV of the gap. At 600 and 900 K it is still rising at one of those limits. At 600 and 900 K its coefficient is under 100 μV/K in size, so the carriers' own conduction of heat would leave a poor thermoelectric."]}, "run_times": {"this_property": ["r²SCAN single point, 2 runs (4 atoms): 3 s (72 k-points) and 5 s (336 k-points) on 4 vCPUs.", "r²SCAN single point with band energies, 2 runs (4 atoms, 216 k-points): 14 s (bands at 51 k-points) and 19 s (bands at 203 k-points) on 4 vCPUs (Intel Xeon).", "r²SCAN+SOC single point with band energies, 4 runs (4 atoms, 189 k-points): from 10 s (bands at 68 k-points) to 25 s (bands at 264 k-points) on 16 vCPUs (AMD EPYC), summing to 71 s.", "r²SCAN+SOC single point with band energies, 4 runs (4 atoms, 189 k-points): from 16 s (bands at 4 k-points) to 21 s (bands at 14 k-points) on 4 vCPUs (AMD EPYC), summing to 72 s.", "Gaussian-process model of a hybrid's correction to the bands, 3 runs: 2 to 3 s each on 4 vCPUs (AMD EPYC), summing to 8 s.", "HSE06+SOC single point with band energies, 2 runs (4 atoms, 72 k-points, light settings): 63 s (bands at 20 k-points) and 88 s (bands at 28 k-points) on 16 vCPUs (AMD EPYC).", "BoltzTraP2, band interpolation and Boltzmann transport (4 atoms, 10 bands, 620 irreducible k-points): 33 s on 4 vCPUs (AMD EPYC).", "BoltzTraP2, band interpolation and search for valleys (4 atoms, 10 bands, 620 irreducible k-points): 29 s on 4 vCPUs (AMD EPYC).", "Together these used 71 vCPU-minutes."]}}